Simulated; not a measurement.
{"formula": "La4FeSb2Se10", "space_group": "Pbcm", "property": "magnetic ground state among collinear orders", "method": {"name": "r²SCAN+rVV10", "program": "dft", "known_error": "On insulators without a U in our tests, it told rightly whether a magnet has a net moment or is an antiferromagnet in 124 of 135, missed measured ordered moments by 0.4 μB on average, and gave an order to 9 of 22 that really have none. Its competing phases and elements may have used any of our builds. Put on one zero, their energies agreed within 0.13 meV per atom in nine of ten, but about one magnetic run in fifty ended in another state."}, "notes": ["The moments are spins alone, and a site's is that within a sphere whose radius is about 0.4 of its atom's shortest bond.", "A label such as Se5 counts that element's sites, in the structure's order.", "The values with spin–orbit coupling rest on a further run, with no atom moved and the spins started along c. All the others leave it out.", "Without a U, the gap in r²SCAN+rVV10 of a compound with moments on an open d shell can be several times too narrow."], "caution": "Some of these results are doubtful; see the notes after them.", "values": {"magnetic_order": "antiferromagnetic", "kind_of_order_is_decided_in_this_method": true, "net_moment_μB_per_formula_unit": 0.0, "site_moments_μB": {"Fe": [3.24, -3.24], "Se5": [0.04, -0.04], "Se6": [0.04, -0.04]}, "with_spin_orbit": {"sizes_of_spin_moments_μB": {"Fe": 3.23}}, "without_it_on_the_same_k_points": {"sizes_of_spin_moments_μB": {"Fe": 3.24}}, "list_of_orders": [{"order": "the ground state's order (spins opposed in all of the Fe–Fe pairs at 5.51 Å, none at 6.93 Å and all at 12.45 Å)", "energy_meV_per_magnetic_atom": -11.6}, {"order": "spins opposed in all of the Fe–Fe pairs at 5.51 Å, none at 6.93 Å and none at 12.45 Å", "energy_meV_per_magnetic_atom": -11.6}, {"order": "spins opposed in all of the Fe–Fe pairs at 5.51 Å, half at 6.93 Å and all at 12.45 Å", "energy_meV_per_magnetic_atom": -9.8}, {"order": "spins opposed in all of the Fe–Fe pairs at 5.51 Å, half at 6.93 Å and none at 12.45 Å", "energy_meV_per_magnetic_atom": -9.8}, {"order": "parallel spins", "energy_meV_per_magnetic_atom": 0}]}, "structure": {"cell": {"a": 15.621, "b": 7.931, "c": 13.853}, "sites": [["La", "4c", 0.1245, 0.25, 0], ["La", "4c", 0.6253, 0.25, 0], ["La", "4d", 0.1891, 0.6245, 0.25], ["La", "4d", 0.4348, 0.3699, 0.25], ["Fe", "4c", 0.3777, 0.25, 0], ["Sb", "4d", 0.0343, 0.9519, 0.25], ["Sb", "4d", 0.2841, 0.048, 0.25], ["Se", "4d", 0.1258, 0.2404, 0.25], ["Se", "4d", 0.3745, 0.7575, 0.25], ["Se", "8e", 0.045, 0.5806, 0.1016], ["Se", "8e", 0.2065, 0.5874, 0.602], ["Se", "8e", 0.2895, 0.077, 0.6023], ["Se", "8e", 0.4642, 0.0814, 0.1055]], "relaxed_in": "r²SCAN+rVV10", "starting_structure": "a measured one from the Crystallography Open Database"}, "ground_state": {"method": "r²SCAN+rVV10", "program": "dft", "energy_above_hull_meV_per_atom": 5}, "notes_on_the_results": {"notes": ["By their coarse meshes of k-points, the list's energies can be several meV off.", "Spins are opposed in all of the Fe–Fe pairs at 5.51 Å and in none at 6.93 Å. The spins form alternating (010) layers, 4.0 Å apart.", "This is the lowest state found from 16 collinear starts. The list's distances and energies, per Fe, are from rougher runs with fewer k-points, on the structure relaxed from parallel spins. With the full k-points, and relaxed only where that promised a gain, this state lies 11.6 meV per Fe below parallel spins. Relaxing this order promised next to no gain, so its structure is the one to which the parallel start relaxed. The list leaves out further states, from −8.2 up.", "The ground state's band edges weren't searched for again with spin–orbit coupling, so its gap with that may be too wide."]}}